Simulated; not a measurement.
{"formula": "La5RuTe4", "space_group": "I4/m", "property": "Bader charges", "method": {"name": "r²SCAN+rVV10, with Bader's analysis of the density", "program": "our DFT code", "known_error": "In our tests on over 100 crystals, our DFT code's and VASP's mean charges of an element differed by 0.01 e in the median, and by about 0.3 e at most, in perchlorates, where our DFT code's match a calculation with all the electrons."}, "notes": ["Sites are numbered by element in the order of the structure's list, and are given only where an element's atoms differ by 0.05 e or more.", "A Bader charge is not an oxidation state: in a salt it's usually smaller, and in an alloy it also counts how the atoms share the space.", "Our own script averages the atoms' charges, and gives any maximum of the density on a bond between two like atoms of a non-metal or metalloid to those atoms.", "Electrons between the atoms, as in an electride, count as an atom's unless the density has a maximum there.", "The values leave out spin–orbit coupling."], "values": {"mean_charges_e": {"La": 1.47, "Ru": -2.03, "Te": -1.32}, "charges_of_unlike_sites_e": {"La1": 1.58, "La2": 1.44}, "mean_basin_volumes_Å3": {"La": 24.5, "Ru": 35.0, "Te": 43.0}}, "structure": {"cell": {"a": 10.043, "c": 6.532}, "sites": [["La", "2a", 0, 0, 0], ["La", "8h", 0.2419, 0.4099, 0], ["Ru", "2b", 0, 0, 0.5], ["Te", "8h", 0.088, 0.6923, 0]], "relaxed_in": "r²SCAN+rVV10", "starting_structure": "a calculated one from the Alexandria database"}, "ground_state": {"method": "r²SCAN+rVV10", "program": "our DFT code", "energy_above_hull_meV_per_atom": 15, "magnetic_order": "none"}, "run_times": {"this_property": ["Our DFT code, r²SCAN+rVV10 single point with Bader charges (10 atoms, 320 k-points): 18 s on 16 vCPUs (AMD EPYC)."]}}